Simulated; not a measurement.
{"formula": "NiPtO4", "space_group": "Cmmm", "property": "orbital make-up of the electronic states", "method": {"name": "r²SCAN+U (U = 2.4 eV on Ni), with Löwdin's projections of the states", "program": "our DFT code", "known_error": "In our tests on eleven compounds of Cr to Ni, VASP's U, which acts on other orbitals than our DFT code's, gave the d states 1 to 9 points more of the valence edge, in one made the lowest empty state another band's, and moved the d states' centre up by up to 0.4 eV and the anion's p down by up to 0.6 in the five where those were compared, while another choice of orbitals often changes a share by 10 to 60% of itself."}, "notes": ["Our DFT code projects the states on free atoms' orbitals, made orthogonal by Löwdin's method, and our own script averages over energy, so counts and shares are approximate.", "A shell's centre is the mean energy of the middle 80% of its filled states, over all its element's atoms, and its marks are the means around their 10% and 90% points. Its count includes its share of the bonds, so a formally empty shell has one too.", "What a shell has below the lowest energy that is counted, as in the 2s bands of N, O and F, is left out, so its count can be short.", "Energies are from the Fermi level, and states are counted down to −12 eV. A shell may have gaps between its marks, so its centre is a mean and needn't be a level. Weight in a distant band can pull a mark far out, and the centre too.", "The U lowers the filled states of the shell that it acts on and raises the empty ones, so these figures depend on its size.", "Densities of states are of both spins, and are converged to about 5%, except beside narrow peaks and in dips. Those at the Fermi level are averaged over about 0.1 eV, so beside a steep edge they take in its tail.", "The rest of the states lies in shells that aren't named, such as most elements' outer s, or in no orbital, as between the atoms. Most metals' empty p shells aren't projected on, so their neighbours' counts and shares take in part of that weight.", "These states are calculated without spin–orbit coupling, which would split Pt 5d.", "The remaining notes are on the crystal's structure and ground state.", "The magnetic orders were compared without spin–orbit coupling, which is strong on Pt, and can change which is lowest.", "r²SCAN+U can choose the wrong magnetic order, or give one to a crystal that really has none."], "caution": "The crystal's structure or ground state is in some doubt; see the notes after the results.", "values": {"filled_shells": {"Ni 3d": {"electrons_per_atom": 8.1, "centre_eV": -3.22, "lower_mark_eV": -5.8, "upper_mark_eV": -1.2}, "Pt 5d": {"electrons_per_atom": 7.2, "centre_eV": -5.07, "lower_mark_eV": -7.7, "upper_mark_eV": -1.3}, "O 2p": {"electrons_per_atom": 4.9, "centre_eV": -3.67, "lower_mark_eV": -7.2, "upper_mark_eV": -0.8}}, "states_at_the_fermi_level_per_eV_per_atom": 0.053, "mean_states_per_eV_per_atom_in_ranges_from_the_fermi_level": {"−1.5 to 0 eV": 0.69, "−0.3 to 0 eV": 0.31, "0 to 0.3 eV": 0.14, "0 to 1.5 eV": 0.22}, "shares_at_the_fermi_level_percent": {"O 2p": 64, "Ni 3d": 17, "Pt 5d": 16, "the rest": 3}, "states_at_the_fermi_level_per_eV_per_atom_of_its_element": {"Ni 3d": 0.053, "Pt 5d": 0.052, "O 2p": 0.051}}, "structure": {"cell": {"a": 6.256, "b": 6.513, "c": 3.072}, "sites": [["Ni", "2a", 0, 0, 0], ["Pt", "2c", 0.5, 0, 0.5], ["O", "4h", 0.1961, 0, 0.5], ["O", "4i", 0, 0.3091, 0]], "relaxed_in": "r²SCAN+U (U = 2.4 eV on Ni)", "starting_structure": "a calculated one from the Open Quantum Materials Database"}, "ground_state": {"method": "r²SCAN+U", "program": "our DFT code", "energy_above_hull_meV_per_atom": 40, "magnetic_order": "antiferromagnetic"}, "notes_on_the_results": {"notes": ["Within 1.5 eV of the Fermi level the density of states, per eV and atom and averaged over about 0.1 eV, is highest (0.95) at −0.50 eV. Unaveraged, it is under 0.002, as in a gap or a very light band, from about +1.47 to +1.67 eV.", "The remaining notes are on the crystal's structure and ground state.", "The electrons with a U may settle in several states, and this is the lowest that a search found in this cell.", "The crystal comes out as a metal with its U, which suits insulators: a U favours moments, and an order of charges or orbitals that would open a gap can be missed."]}, "run_times": {"this_property": ["Our DFT code, r²SCAN+U single point with density of states (12 atoms, 250 k-points, 2,310-point k-mesh for the density of states, spin-polarised): 28 s on 16 vCPUs (AMD EPYC)."]}}